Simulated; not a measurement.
{"formula": "Cd8Te7Se", "space_group": "F-43m", "property": "point defect", "of": {"defect": "interstitial H"}, "method": {"name": "DD-RSH-CAM supercell at one k-point, with the atoms relaxed from where r²SCAN+rVV10 left them after a search in PBEsol, and corrected for its size, with r²SCAN+rVV10's changes of energy in a larger supercell of 128 atoms", "program": "VASP 6.6.1, with our DFT code for the band gap and the permittivities, and pydefect 0.10.1 for the correction", "known_error": "Hydrogen's levels were 0.13 eV from measured ones on average in eight semiconductors; those tests had no larger supercell and no relaxation in the hybrid."}, "notes": ["Charges from +1 to −1 were calculated, in a supercell of 64 atoms whose images lie 12.9 Å apart. There, at one mean-value k-point, away from Γ, VASP relaxed 18 defect structures with PBEsol, and then, with r²SCAN+rVV10, the best at each charge that the defect held. A relaxation stops, often at its first step in the second functional, once it is predicted to gain under 4 meV more in the first or 8 meV in the second, and that gain is counted. One that runs out of steps may have up to 50 meV left. The size correction (after Kumagai and Oba) uses a static permittivity of 10.5.", "Only its likeliest places were calculated, so a lower one may have been missed. Only the nearest neighbours are listed, so longer bonds may be left out.", "The remaining notes are on the crystal's structure and ground state.", "Without spin–orbit coupling, a narrow gap in r²SCAN+rVV10 of a compound of Sb, Te, Hg or Tl can be too wide as well as too narrow.", "With spin–orbit coupling a gap in r²SCAN+rVV10 is usually too narrow, so it needn't be nearer the real one than the gap without."], "caution": "The crystal's structure or ground state is in some doubt; see the notes after the results.", "values": {"host_band_gap_eV": 1.78, "stable_charges": [1, -1], "transition_levels": [{"charges": "+1/-1", "above_valence_band_eV": 1.46, "below_conduction_band_eV": 0.33}]}, "structure": {"cell": {"a": 12.931}, "sites": [["Cd", "16e", 0.1254, 0.1254, 0.1254], ["Cd", "16e", 0.6201, 0.6201, 0.6201], ["Te", "4a", 0, 0, 0], ["Te", "24g", 0.5011, 0.25, 0.25], ["Se", "4b", 0.5, 0.5, 0.5]], "relaxed_in": "r²SCAN+rVV10", "starting_structure": "an ordered model of a disordered alloy, made by putting other elements into a structure from the Materials Project or the Crystallography Open Database and relaxing it with the learned potential PET-OMat"}, "ground_state": {"method": "r²SCAN+rVV10", "program": "our DFT code", "energy_above_hull_meV_per_atom": 7, "magnetic_order": "none"}, "notes_on_the_results": {"notes": ["VASP then relaxed the perfect cell and three of the defect's structures in DD-RSH-CAM, on the same lattice but without dispersion forces. The perfect cell's atoms hardly moved. The valence-band top is the perfect cell's highest level, moved by r²SCAN's step from its k-point to the true top, and the gap of 1.8 eV is DD-RSH-CAM's by our DFT code. These values leave out spin–orbit coupling, which narrows the ground state's gap by 0.25 eV. DD-RSH-CAM's share of exact exchange falls from 100% at short range to 14% at long range, which is the inverse of the crystal's electronic permittivity, and is half way between at 0.4 Å.", "With r²SCAN+rVV10, VASP also relaxed the states that are stable or nearly so in a larger supercell, of 128 atoms whose images lie 18.3 Å apart, and corrected them likewise. That changed their energies by +0.02 eV at +1, 0.00 eV at 0 and +0.02 eV at −1. DD-RSH-CAM wasn't run in that cell, and its energies at those charges are given the same changes.", "As the Fermi level rises through the gap, the defect's charge goes from +1 to −1. (+1/−1) lies 1.46 eV above the valence-band top and 0.33 eV below the conduction-band bottom. It takes more than one electron at once (negative U), and there the charge 0 lies 0.31 eV higher by a hydrogen-like estimate.", "Counting from the valence-band top, the study from r²SCAN+rVV10's energies, in HSE06's gap of 1.4 eV, has (+1/−1) at 1.10 eV. That puts (+1/−1) 0.29 eV below HSE06's conduction-band bottom.", "At a charge of +1, it has 1 Se at 1.46 Å, and one Cd atom has moved 0.8 Å away from it. At a charge of −1, it has 2 Cd at 1.99 Å.", "The defect's own relaxation in DD-RSH-CAM gained 0.04 eV at +1, 0.07 eV at 0 and 0.03 eV at −1.", "From H₂ gas at 1000 K and 1 bar, whatever else that would form, H⁺ costs 0.75 eV with the Fermi level at the valence-band top.", "The remaining notes are on the crystal's structure and ground state.", "The ground state's band edges weren't searched for again with spin–orbit coupling, so its gap with that may be too wide."]}, "run_times": {"this_property": ["Our DFT code, r²SCAN DFPT permittivity and Born charges with their ground state (16 atoms, 4×4×4 k-mesh, 6×6×6 k-mesh for the density and further k-points of its own for the field's response): 2.7 min on 16 vCPUs (AMD EPYC).", "Our DFT code, RPA@r²SCAN dielectric matrix at one q-point with its ground state (16 atoms, 1 k-point, 2,255 empty bands, 100 eV screening cutoff): 1.7 min on 16 vCPUs (AMD EPYC).", "Our DFT code, DD-RSH-CAM single point (16 atoms, 3×3×3 k-mesh): 89 s on 16 vCPUs (AMD EPYC).", "Our DFT code, DD-RSH-CAM's screened stand-in single point with band energies (16 atoms, 3×3×3 k-mesh, bands at 1 k-point): 2.2 min on 16 vCPUs (AMD EPYC).", "Our DFT code, r²SCAN single point, 2 runs (16 atoms): 13 s (16 k-points) and 24 s (4×4×4 k-mesh) on 4 vCPUs (AMD EPYC).", "Our DFT code, r²SCAN single point with band energies, 3 runs (16 atoms): from 15 s (16 k-points, bands at 2 k-points) to 37 s (16 k-points, bands at 22 k-points) on 4 vCPUs (AMD EPYC), summing to 67 s.", "Our DFT code, HSE06 single point with band energies (16 atoms, 3×3×3 k-mesh, bands at 1 k-point): 1.8 min on 16 vCPUs (AMD EPYC).", "Our DFT code, r²SCAN DFPT Γ-point phonons, permittivity and Born charges with their ground state (16 atoms, 4×4×4 k-mesh, 6×6×6 k-mesh for the density and further k-points of its own for the field's response): 3.1 min on 16 vCPUs (AMD EPYC).", "pydefect, finite-size charge corrections, 22 runs: 2 to 4 s each on 4 vCPUs, summing to 48 s.", "Its runs, timed or not, include those on the perfect crystal, and the semilocal search for the defect's structures."]}}